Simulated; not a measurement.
{"formula": "Al0.25Tb0.75B2", "space_group": "P6/mmm", "property": "random alloy", "of": {"alloy": "Al1-xTbxB2", "x": 0.75}, "method": {"name": "r²SCAN on a special quasirandom cell of 60 atoms, at 0 K and without the entropy of mixing", "program": "Our DFT code, and icet 4.0 for the arrangement", "known_error": "We have no test on such alloys, and in our tests on eight alloys of two metals, the mixing energy missed the measured or fitted one by 17 meV per atom on average, and by 48 in Cu–Au."}, "notes": ["Holding 4f in the core leaves false steps in volume: in our tests on insulators it was about 2% too large with Pr or Nd and 1 to 2% too small with Dy to Tm, against about 0.5% too large with La, Y or Lu. So the end members' difference in size, and the mixing energy that comes from it, can be far off where that difference is small.", "The distances are means over each shared site's 12 nearest atoms.", "Tb is calculated as trivalent, with its 4f electrons held in the core, so their moment and levels are left out. Its PAW file is pslibrary's, regenerated with an added f projector that was set by agreement with VASP.", "Holding 4f in the core leaves false steps in formation energy from one lanthanide to the next. Gd's and Lu's, with 4f in the valence, are 0.15 and 0.2 too weak on that scale. The steps are smaller in alloys. A frozen 4f shell overstates the lanthanides' contraction."], "structure": {"cell": {"a": 3.193, "c": 3.981}, "sites": [[{"Al": 0.25, "Tb": 0.75}, "1a", 0, 0, 0], ["B", "2d", "1/3", "2/3", 0.5]], "relaxed_in": "r²SCAN", "starting_structure": "one between the relaxed AlB2 and TbB2, both begun in the structure of AlB2, which is a calculated one from the Materials Project"}, "values": {"mixing_energy_meV_per_atom": 24.3, "interaction_parameter_eV_per_shared_site": 0.389, "formation_energy_eV_per_atom": -0.448, "density_g_per_cm3": 6.97, "volume_Å3_per_atom": 11.71, "volume_above_vegards_law_percent": 4.2, "mean_nearest_neighbour_distances_Å": {"Al–B": 2.78, "Tb–B": 2.71}}, "ground_state": {"method": "r²SCAN", "program": "our DFT code", "energy_above_hull_meV_per_atom": 218}, "notes_on_the_results": {"notes": ["Among measured and predicted phases the hull is of TbB4 (P4/mbm), Tb2B5 (P2_1/c) and TbAl2 (Fd-3m), and lies 194 meV per atom below the end members in this structure, from which the mixing energy is taken.", "The mixing energy takes the end members on the cell's own k-points, and would be 24.7 meV per atom with them on their usual meshes. In our tests on small cells of metals, the k-points left errors of up to 4 meV per atom in the mixing energy.", "Neither end member was found to have moments outside the 4f shells of Tb, which are held in the core, and the cell was calculated without spin.", "The structure is the supercell's average, in AlB2's symmetry, and the atoms lie up to 0.81 Å from its sites. A learned potential took the relaxation's first steps, and DFT finished it.", "The formation energy is relative to fcc Al, hcp Tb (taken without spin, though weak 5d moments would lower that metal by about 20 meV per atom in r²SCAN with 4f frozen) and α-rhombohedral B."]}, "run_times": {"this_property": ["Our DFT code, r²SCAN single point, 3 runs (3 atoms): from 3 s (1,584 k-points, spin-polarised, light settings) to 5 s (448 k-points, spin-polarised) on 4 vCPUs (Intel Xeon), summing to 12 s.", "Our DFT code, r²SCAN relaxation, 2 runs (3 atoms): 5 s (1,764 k-points, 5 steps) and 16 s (9,680 k-points, 7 steps) on 4 vCPUs.", "Our DFT code, r²SCAN single point with band energies (3 atoms, 2,028 k-points, bands at 580 k-points): 11 s on 4 vCPUs (AMD EPYC 7R43).", "The learned potential PET-OMat, first guess at the structure, which DFT may not use (3 atoms): 11 s on 4 vCPUs (AMD EPYC).", "Our DFT code, r²SCAN single point, 7 runs (3 atoms): from 4 s (1,089 k-points, light settings) to 55 s (3,000 k-points) on 4 vCPUs, summing to 1.7 min.", "Our DFT code, r²SCAN single point (60 atoms, 150 k-points): 2.8 min on 16 vCPUs (Intel Xeon).", "Our DFT code, r²SCAN relaxation, 4 runs (3 atoms): from 5 s (448 k-points, 2 steps) to 46 s (6,800 k-points, 6 steps) on 4 vCPUs (Intel Xeon), summing to 64 s.", "Our DFT code, r²SCAN relaxation (60 atoms, 4×4×4 k-mesh, 4 steps): 56 s on 16 vCPUs (AMD EPYC).", "Our DFT code, r²SCAN single point with band energies (3 atoms, 1,440 k-points, bands at 414 k-points): 8 s on 4 vCPUs (Intel Xeon).", "The learned potential PET-OMat, relaxations of the shaken end members, with the choice of their supercell (60 atoms): 34 s on 4 vCPUs (AMD EPYC).", "icet and the learned potential PET-OMat, search for a special quasirandom structure, and its relaxation to start DFT from (60 atoms): 37 s on 4 vCPUs (AMD EPYC).", "Our DFT code, r²SCAN relaxation, unconverged (60 atoms, 4×4×4 k-mesh, 6 steps): 89 s on 16 vCPUs (AMD EPYC).", "Together these used 1.7 vCPU-hours.", "Its runs, timed or not, include those on its pure end members."]}}